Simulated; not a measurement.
{"formula": "MnH2Se2O8", "space_group": "P2_1/c", "property": "orbital make-up of the electronic states", "method": {"name": "r²SCAN+U (U = 1.7 eV on Mn), with Löwdin's projections of the states", "program": "our DFT code", "known_error": "In our tests on eleven compounds of Cr to Ni, VASP's U, which acts on other orbitals than our DFT code's, gave the d states 1 to 9 points more of the valence edge, in one made the lowest empty state another band's, and moved the d states' centre up by up to 0.4 eV and the anion's p down by up to 0.6 in the five where those were compared, while another choice of orbitals often changes a share by 10 to 60% of itself."}, "notes": ["Our DFT code projects the states on free atoms' orbitals, made orthogonal by Löwdin's method, and our own script averages over energy, so counts and shares are approximate.", "A shell's centre is the mean energy of the middle 80% of its filled states, over all its element's atoms, and its marks are the means around their 10% and 90% points. Its count includes its share of the bonds, so a formally empty shell has one too.", "Energies are from the valence-band top, and states are counted down to −12 eV. A shell may have gaps between its marks, so its centre is a mean and needn't be a level. Weight in a distant band can pull a mark far out, and the centre too.", "The U lowers the filled states of the shell that it acts on and raises the empty ones, so these figures depend on its size.", "The shares of the highest filled and the lowest empty state are means over any states that are degenerate with them. Those within 0.3 eV can differ, since a flatter band nearby can outweigh that state.", "These states are calculated without spin–orbit coupling, which would split Se 4p.", "The remaining notes are on the crystal's structure and ground state.", "In our tests on oxides of divalent Mn or Ni, the gap in r²SCAN with a U was mostly too narrow, by up to 1.8 eV.", "r²SCAN+U can choose the wrong magnetic order, or give one to a crystal that really has none."], "caution": "Some of these results are doubtful; see the notes after them.", "values": {"filled_shells": {"Mn 3d": {"electrons_per_atom": 5.1, "centre_eV": -1.83, "lower_mark_eV": -4.5, "upper_mark_eV": -0.1}, "H 1s": {"electrons_per_atom": 0.3, "centre_eV": -8.36, "lower_mark_eV": -11.5, "upper_mark_eV": -4.7}, "Se 4p": {"electrons_per_atom": 1.4, "centre_eV": -6.76, "lower_mark_eV": -8.3, "upper_mark_eV": -3.9}, "O 2p": {"electrons_per_atom": 4.9, "centre_eV": -3.69, "lower_mark_eV": -7.8, "upper_mark_eV": -1.7}}, "shares_within_0.3_eV_of_the_valence_band_top_percent": {"Mn 3d": 58, "O 2p": 35, "Se 4p": 1, "the rest": 5}, "shares_within_0.3_eV_of_the_conduction_band_bottom_percent": {"O 2p": 32, "H 1s": 6, "Mn 3d": 1, "the rest": 61}, "shares_of_the_highest_filled_state_percent": {"Mn 3d": 56, "O 2p": 38, "Se 4p": 1, "the rest": 5}, "shares_of_the_lowest_empty_state_percent": {"O 2p": 30, "H 1s": 7, "the rest": 63}}, "structure": {"cell": {"a": 6.894, "b": 10.453, "c": 9.908, "beta": 109.96}, "sites": [["Mn", "4e", 0.1342, 0.0278, 0.3031], ["H", "4e", 0.3, 0.037, 0.8989], ["H", "4e", 0.3104, 0.7124, 0.6938], ["Se", "4e", 0.1301, 0.1805, 0.9863], ["Se", "4e", 0.3411, 0.581, 0.1477], ["O", "4e", 0.0722, 0.6325, 0.6496], ["O", "4e", 0.0941, 0.1679, 0.1389], ["O", "4e", 0.1974, 0.6029, 0.9809], ["O", "4e", 0.1997, 0.5263, 0.2399], ["O", "4e", 0.2046, 0.177, 0.4608], ["O", "4e", 0.3267, 0.0757, 0.9963], ["O", "4e", 0.4311, 0.7294, 0.2158], ["O", "4e", 0.4518, 0.5029, 0.8226]], "relaxed_in": "r²SCAN+U (U = 1.7 eV on Mn)", "starting_structure": "a measured one from the Crystallography Open Database"}, "ground_state": {"method": "r²SCAN+U", "program": "our DFT code", "energy_above_hull_meV_per_atom": 30, "magnetic_order": "antiferromagnetic"}, "notes_on_the_results": {"notes": ["What a shell has below the lowest energy that is counted, as in the 2s bands of N, O and F, is left out, so its count can be short. That limit may run through a band here, so the marks and centres of H 1s may depend on it.", "The rest of the states lies in shells that aren't named, such as most elements' outer s, or in no orbital, as between the atoms. At the conduction-band bottom it is so large that the named shells are a poor description. Most metals' empty p shells aren't projected on, so their neighbours' counts and shares take in part of that weight."]}, "run_times": {"this_property": ["Our DFT code, r²SCAN+U single point with density of states (104 atoms, 3×3×3 k-mesh, 180-point k-mesh for the density of states, spin-polarised): 25 min on 16 vCPUs (AMD EPYC)."]}}